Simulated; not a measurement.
{"formula": "CaScO(BO3)", "space_group": "Pnma", "property": "elastic stiffness", "method": {"name": "r²SCAN, from the stresses under strains of about 1% with the atoms relaxed, at 0 K", "program": "dft", "known_error": "In our tests of r²SCAN on semiconductors and insulators without moments, the bulk modulus was typically 6% from the measured one (167 crystals), and the shear modulus 4%, mostly too high (57)."}, "notes": ["The constants are the independent ones, in Voigt's notation, with x along a and y in the plane of a and b.", "The first three moduli are a polycrystal's, as Hill's means of Reuss's and Voigt's bounds, and they give the sound speeds and the Debye temperature. The hydrostatic bulk modulus is a single crystal's, in the limit of zero pressure. The minimum conductivity is Cahill's estimate of what vibrations alone would carry in the same solid fully disordered, at high temperature, and isn't the crystal's.", "An elastically stable crystal can still have unstable vibrations.", "The remaining notes are on the crystal's structure and ground state.", "The gap in r²SCAN is typically 20 to 30% too narrow, by our tests."], "structure": {"cell": {"a": 10.272, "b": 3.349, "c": 9.387}, "sites": [["Ca", "4c", 0.089, 0.25, 0.1563], ["Sc", "4c", 0.1085, 0.25, 0.5733], ["B", "4c", 0.1966, 0.25, 0.8649], ["O", "4c", 0.0028, 0.25, 0.3839], ["O", "4c", 0.0635, 0.25, 0.8752], ["O", "4c", 0.2576, 0.25, 0.7339], ["O", "4c", 0.2682, 0.25, 0.9897]], "relaxed_in": "r²SCAN", "starting_structure": "a measured one from the Crystallography Open Database"}, "values": {"bulk_modulus_GPa": 122, "shear_modulus_GPa": 55.1, "young_modulus_GPa": 144, "poisson_ratio": 0.3, "elastically_stable": true, "elastic_constants_GPa": {"C11": 255, "C12": 90.8, "C13": 80.8, "C22": 194, "C23": 68.2, "C33": 184, "C44": 36.5, "C55": 92.8, "C66": 35.1}, "density_g_per_cm3": 3.29, "hydrostatic_bulk_modulus_GPa": 120, "bulk_modulus_bounds_GPa": [120, 124], "shear_modulus_bounds_GPa": [51.1, 59.1], "universal_anisotropy_index": 0.82, "bulk_over_shear_modulus": 2.21, "young_moduli_along_x_y_z_GPa": [197, 152, 149], "linear_compressibilities_along_x_y_z_per_TPa": [1.7, 3.12, 3.52], "longitudinal_sound_speed_km_per_s": 7.71, "transverse_sound_speed_km_per_s": 4.09, "mean_sound_speed_km_per_s": 4.57, "debye_temperature_K": 603, "minimum_lattice_thermal_conductivity_W_per_m_K": 1.7}, "ground_state": {"method": "r²SCAN", "program": "dft", "energy_above_hull_meV_per_atom": 0, "magnetic_order": "none"}, "run_times": {"this_property": ["r²SCAN relaxation in a fixed cell for the elastic constants, 7 runs (28 atoms, 81 k-points): from 29 s (2 steps) to 1.9 min (8 steps) on 16 vCPUs, summing to 9.7 min."]}}